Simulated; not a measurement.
{"formula": "Sr8Ga2O", "space_group": "C2/m", "property": "magnetic ground state among collinear orders", "method": {"name": "r²SCAN+rVV10", "program": "dft", "known_error": "On metals with no moment on V to Ni or in an f shell in our tests, it told rightly whether a magnet has a net moment or is an antiferromagnet in 4 of 7, gave moments to 7 of 18 that have no magnetic order, and made weak magnets' moments several times too large. Its competing phases and elements may have used one too. Put on one zero, their energies agreed within 0.13 meV per atom in nine of ten, but about one magnetic run in fifty ended in another state."}, "notes": ["The moments are spins alone, and a site's is that within a sphere whose radius is about 0.4 of its atom's shortest bond.", "A label such as Sr3 counts that element's sites, in the structure's order.", "r²SCAN+rVV10 can give a metal moments that are too large, or that the real one lacks, and can choose the wrong order."], "caution": "Some of these results are doubtful; see the notes after them.", "structure": {"cell": {"a": 30.384, "b": 4.316, "c": 6.597, "beta": 97.62}, "sites": [["Sr", "4i", 0.0664, 0, 0.2638], ["Sr", "4i", 0.1613, 0, 0.8154], ["Sr", "4i", 0.3, 0, 0.6656], ["Sr", "4i", 0.4637, 0, 0.2022], ["Ga", "4i", 0.2579, 0, 0.112], ["O", "2a", 0, 0, 0]], "relaxed_in": "r²SCAN+rVV10", "starting_structure": "a calculated one from the Alexandria database"}, "values": {"magnetic_order": "ferrimagnetic", "kind_of_order_is_decided_in_this_method": false, "net_moment_μB_per_formula_unit": 0.14, "magnetisation_T": 0.004, "site_moments_μB": {"Sr3": [0.01, -0.06], "Sr4": 0.04, "Ga": [0.03, -0.03]}, "spin_polarisation_at_fermi_level_percent": -2, "list_of_orders": [{"order": "weak moments", "energy_meV_per_magnetic_atom": -66}, {"order": "parallel spins", "energy_meV_per_magnetic_atom": -63}, {"order": "no moments", "energy_meV_per_magnetic_atom": 0}]}, "ground_state": {"method": "r²SCAN+rVV10", "program": "dft", "energy_above_hull_meV_per_atom": 95}, "notes_on_the_results": {"notes": ["By their coarse meshes of k-points, the list's energies can be several meV off.", "The polarisation is averaged over about 0.1 eV, and is negative since it favours the minority spin.", "The magnetic order is undecided, since the lowest states are too close to rank with confidence. One of them has a net moment of 1.1 μB per formula unit, and the values are for another. Spins are parallel out to 5.69 Å, and opposed in all of the Sr3–Sr4 pairs at 5.71 Å and in none of the Sr4–Sr4 pairs at 6.05 Å.", "No state is clearly lower than this one, of those found from nine collinear starts. The list's distances and energies, per magnetic atom, are from rougher runs with fewer k-points, on the structure relaxed from parallel spins. With the two compared states relaxed and with the full k-points, the best other state whose large spins aren't parallel lies 66 meV per magnetic atom higher. The list leaves out further states, from −52 up. One rougher run, whose opposed spins are slight within the atomic spheres, ended level with parallel spins, and isn't counted among the other states. So their lead may be smaller. The atoms that count as magnetic here are 3/8 of the Sr and half of the Ga.", "In its magnetic order, a distortion shifts atoms by up to 0.03 Å, which is averaged out in the structure that is given. Before that averaging, half of Sr4 has 2 O at 2.81 Å and half has 2 O at 2.87 Å."]}}